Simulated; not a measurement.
{"formula": "La3Co4Ge4", "space_group": "I-43m", "property": "magnetic ground state among collinear orders", "method": {"name": "r²SCAN", "program": "dft", "known_error": "On metals of V to Ni other than oxides and halides in our tests, it told rightly whether a magnet has a net moment or is an antiferromagnet in 82 of 96, made strong magnets' net moments 14% too large on average, and gave moments to 13 of 22 that have no magnetic order. Its competing phases and elements may have used any of our builds. Put on one zero, their energies agreed within 0.13 meV per atom in nine of ten, but about one magnetic run in fifty ended in another state."}, "notes": ["The moments are spins alone, and a site's is that within a sphere whose radius is about 0.4 of its atom's shortest bond.", "r²SCAN puts the magnetic metals Cr, Fe and Co too low in energy beside many of their compounds, so one that has been made can seem unstable, most of all where that element is among its competing phases.", "Plain r²SCAN's moments in the antiferromagnetic metals that we tested were about right where the measured ones are large, but 1 to 2 μB too high where those are about 2 μB or less. Plain r²SCAN also gives moments, small or large, to many metals that have no magnetic order."], "caution": "Some of these results are doubtful; see the notes after them.", "structure": {"cell": {"a": 7.443}, "sites": [["La", "6b", 0, 0.5, 0.5], ["Co", "8c", 0.1285, 0.1285, 0.1285], ["Ge", "8c", 0.3113, 0.3113, 0.3113]], "relaxed_in": "r²SCAN", "starting_structure": "a calculated one from the Alexandria database"}, "values": {"magnetic_order": "antiferromagnetic", "kind_of_order_is_decided_in_this_method": true, "net_moment_μB_per_formula_unit": 0.0, "site_moments_μB": {"La": [0.04, -0.04], "Co": [1.11, -1.11]}, "list_of_orders": [{"order": "the ground state's order (spins opposed in none of the Co–Co pairs at 2.65 Å and all at 4.52 Å)", "energy_meV_per_magnetic_atom": -73}, {"order": "spins opposed in none of the Co–Co pairs at 2.65 Å and half at 4.52 Å", "energy_meV_per_magnetic_atom": -56}, {"order": "spins opposed in half of the Co–Co pairs at 2.65 Å and half at 4.52 Å", "energy_meV_per_magnetic_atom": -26}, {"order": "spins opposed in 2/3 of the Co–Co pairs at 2.65 Å and 2/3 at 4.52 Å", "energy_meV_per_magnetic_atom": -17.9}, {"order": "parallel spins (0.6 μB on Co)", "energy_meV_per_magnetic_atom": 0}]}, "ground_state": {"method": "r²SCAN", "program": "dft", "energy_above_hull_meV_per_atom": 40}, "notes_on_the_results": {"notes": ["By their coarse meshes of k-points, the list's energies can be several meV off.", "Learned potentials relaxed some other structures of this formula and put them higher, and DFT didn't calculate them, so one may still be lower.", "Spins are parallel out to 2.71 Å, and opposed in all of the Co–Co pairs at 4.52 Å and in none at 5.85 Å. The spins form (100) layers 1.9 Å apart, two up and two down.", "This is the lowest state found from nine collinear starts. The list's distances and energies, per Co, are from rougher runs with fewer k-points, on the structure relaxed from parallel spins. With the two compared states relaxed and with the full k-points, this state lies 80 meV per Co below parallel spins. The list leaves out further states, from −13.5 up."]}}